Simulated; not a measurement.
{"formula": "C15H12Cl2N2O3", "space_group": "Cc", "property": "spin–orbit splittings at the band edges", "method": {"name": "r²SCAN with spin–orbit coupling", "program": "dft", "known_error": "In our tests on 11 semiconductors with no atom heavier than tellurium, r²SCAN's split-off energies were typically 5% under the measured ones (in Carrier and Wei, arXiv:cond-mat/0403409), while its gaps are usually too narrow, and its spin splittings have had only one test against measurement (Sakano et al., arXiv:1205.3005)."}, "notes": ["The bands, and so the gap, were made self-consistent with spin–orbit coupling, with no atom moved.", "Coordinates of k are in the reciprocal axes of the conventional cell.", "The remaining notes are on the crystal's structure and ground state.", "In a crystal of molecules, the gap in r²SCAN+rVV10 was typically 35 to 45% narrower than by G₀W₀ in our tests."], "values": {"r²SCAN_gap_without_the_coupling_eV": 2.55, "r²SCAN_gap_with_the_coupling_eV": 2.55, "valence_top_at": "near k = (0, 0.75, 0)", "conduction_bottom_at": "zone-boundary point k = (0, 1, 0)", "valence_spin_splitting_meV": 1, "conduction_spin_splitting_meV": 0, "conduction_spin_splitting_coefficient_α_eV_Å": "under 0.05"}, "structure": {"cell": {"a": 10.325, "b": 12.654, "c": 10.682, "beta": 95.04}, "sites": [["C", "4a", 0, 0.0188, 0], ["C", "4a", 0.0087, 0.1034, 0.0829], ["C", "4a", 0.0272, 0.276, 0.2469], ["C", "4a", 0.1482, 0.3612, 0.7936], ["C", "4a", 0.1585, 0.2713, 0.7212], ["C", "4a", 0.1912, 0.3575, 0.9208], ["C", "4a", 0.2117, 0.1773, 0.7721], ["C", "4a", 0.2451, 0.2667, 0.9749], ["C", "4a", 0.2553, 0.1758, 0.9016], ["C", "4a", 0.3049, 0.0795, 0.9609], ["C", "4a", 0.3581, 0.1812, 0.3642], ["C", "4a", 0.3989, 0.3697, 0.339], ["C", "4a", 0.4047, 0.2828, 0.4203], ["C", "4a", 0.444, 0.4682, 0.3779], ["C", "4a", 0.4593, 0.298, 0.545], ["H", "4a", 0.0217, 0.3538, 0.2897], ["H", "4a", 0.0388, 0.057, 0.5321], ["H", "4a", 0.0573, 0.0929, 0.1758], ["H", "4a", 0.1285, 0.2527, 0.2431], ["H", "4a", 0.1044, 0.4321, 0.7521], ["H", "4a", 0.2552, 0.0333, 0.7557], ["H", "4a", 0.2773, 0.2629, 0.074], ["H", "4a", 0.3322, 0.0799, 0.062], ["H", "4a", 0.3579, 0.3574, 0.2433], ["H", "4a", 0.3734, 0.104, 0.5369], ["H", "4a", 0.4347, 0.4659, 0.8133], ["H", "4a", 0.4763, 0.2814, 0.8014], ["O", "4a", 0.2189, 0.0925, 0.6986], ["O", "4a", 0.3262, 0.1719, 0.2507], ["O", "4a", 0.4637, 0.2135, 0.6232], ["N", "4a", 0.3111, 0.0037, 0.3917], ["N", "4a", 0.3514, 0.0961, 0.4426], ["Cl", "4a", 0.0985, 0.2722, 0.5649], ["Cl", "4a", 0.1703, 0.4686, 0.0124]], "relaxed_in": "r²SCAN+rVV10", "starting_structure": "a measured one from the Crystallography Open Database"}, "ground_state": {"method": "r²SCAN+rVV10", "program": "dft", "energy_above_hull_meV_per_atom": 321, "magnetic_order": "none"}, "notes_on_the_results": {"notes": ["Without the coupling, neither edge is a threefold level that lies clear of the other bands, so no split-off energy is given.", "Spins at the valence edge: the band's two branches lie within 1 meV of each other. The edge lies 0.124 Å⁻¹ from the zone-boundary point k = (0, 1, 0), where time reversal makes them meet, and 11 meV higher than the band there. That is more than the splitting, so the edge has been moved by something else, and no linear coefficient describes it.", "Spins at the conduction edge: the band's two branches lie within 1 meV of each other. Near the zone-boundary point k = (0, 1, 0) they have no splitting that is linear in k, or one with a coefficient under 0.05 eV Å.", "The remaining notes are on the crystal's structure and ground state.", "Its volume ends 7% smaller than in the measured structure from which it began. The calculation leaves out thermal and zero-point expansion."]}, "run_times": {"this_property": ["r²SCAN single point, 2 runs (68 atoms): 7 s (18 k-points) and 23 s (63 k-points) on 16 vCPUs (AMD EPYC).", "r²SCAN single point with band energies, 2 runs (68 atoms, 18 k-points): 18 s (bands at 28 k-points) and 26 s (bands at 53 k-points) on 16 vCPUs (AMD EPYC).", "r²SCAN+SOC single point with band energies (68 atoms, 18 k-points, with a search for the band edges over many further k-points): 94 s on 16 vCPUs (AMD EPYC).", "Together these used 45 vCPU-minutes."]}}